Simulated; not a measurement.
{"property": "binding of a point defect to a dislocation", "host": "GaN", "host_structure": "wurtzite", "dislocation": "perfect basal screw dislocation", "burgers_vector": "1/3⟨11-20⟩, 3.18 Å long", "line": "⟨11-20⟩", "form": "shuffle set, in the middle of a six-membered ring (rings as seen along the line)", "defect": "interstitial H", "series": ["Interstitials at the perfect basal screw dislocation (shuffle set) in GaN, by defect", "Interstitial H at the dislocations of GaN, by dislocation"], "definition": "The defect's energy in the perfect crystal less that at its best place found at the core, each over the same cell without it, so that a positive value means attraction. The defect is defined by the atoms added and removed, and may take any shape. The main value has the Fermi level at the middle of each method's own gap, and on each side the charge that HSE06 makes stable there, among those found. The cores' own bands keep their filling.", "cell": "A periodic cell of 576 atoms, 12.7 Å long along the line, has two straight dislocations of opposite sign. Each lies 16 Å from the nearest other, and the cell was strained to cancel its mean stress, except along the line. They were begun undissociated, and the cell is too small for widely split partials. One dislocation takes the defect.", "method": "Plane-wave PAW DFT in our DFT code, at 0 K, with no vibrations or spin–orbit coupling. Every run has a cutoff of 330 eV (the middle of its fade, and below the program's default for many elements) and Gaussian smearing of 0.01 eV. r²SCAN relaxed the structures, at its own lattice. The values in HSE06 and a dielectric-dependent r²SCAN hybrid (18.4% exact exchange, which is 1/ε∞ in r²SCAN) are single points on those. Each supercell's energy follows our DFT code's search for lower electronic states, magnetic ones included. The reference is a perfect supercell of 576 atoms with the same length along the line. Forces are under 0.02 eV/Å, at the k-point (¼, ¼, ¼). Charged cells have Kumagai and Oba's correction, with r²SCAN's static permittivity (a mean of 9.9), and the two cells are aligned by the potential at the atoms farthest from the cores. A charge counts only where our own test finds its carriers bound to the defect, and not spread through the cell or along a core. A carrier that only a hybrid's own relaxation would trap is missed.", "search": "At the core the learned potential PET-MAD made 96 relaxations, from unlike hollows and other places and from random leaps. At each charge of the main search another learned potential relaxed 76 starts. DFT relaxed 12 structures: the lowest of those, and at other charges its own lowest and some with a bond opened. The perfect crystal was searched likewise, with 11 in DFT.", "known_errors": "This kind of calculation missed its small check against measurements. In Si, r²SCAN binds neutral O 44% and neutral B 90% more strongly than measured, and neutral Au 53% more weakly, though measurements average over sites. A weaker check of sites, mostly against images of nitride alloys, passed with 9 of 10: in eight cases in GaN, AlN and diamond (four from one experiment) r²SCAN puts the solute on the observed side of the core, as its size alone would, and in GaN it picks the dislocation that gathers more Al, but not the one that gathers more Mg. Binding energies in other hosts, and the charge levels, are unchecked. In 15 repeats, a cell with 1.8 times the atoms changed r²SCAN's binding by 0.025 eV (3%) on average, and by up to 0.08 eV (20%) for a charged dopant in GaAs. In 5, a longer line changed it by 0.016 eV (1%) on average. In 29 random cases, two searches from different seeds, one twice as wide and neither with exchanges of atoms, gave main values within 0.05 eV in 25. For a vacancy and an interstitial in SiC they differed by 0.6 and 0.7 eV (19 and 66%). In 6 cases the energy at some charge differed by over 0.1 eV, so the other charges and the levels are less sure. On 67 bindings in 14 semiconductors, r²SCAN in VASP differed by 0.024 eV (2%) on average, and at most by 0.18 eV (43%), for Cu in InP. That leaves out five in which VASP ended in another spin state, and those in which it gave no value. In 58 tests of r²SCAN, PBEsol and RPBE on small cells, these settings gave forces within 0.5% of those at 600 eV with the default cores.", "charge": {"at_the_core": 1, "in_the_perfect_crystal": 1}, "binding_energy_eV": {"r²SCAN": 1.55, "HSE06": 1.58, "dielectric-dependent r²SCAN hybrid": 1.69}, "agreement": "All find attraction. They span 0.14 eV, or 9% of their mean size.", "by_charge": {"+3": {"r²SCAN at the core": "not calculated", "r²SCAN in the perfect crystal": "leaves holes in a band"}, "+1": {"r²SCAN at the core": "1 N at 1.02 Å, 0.0 μB", "r²SCAN in the perfect crystal": "1 N at 1.01 Å, 0.0 μB", "binding_eV": {"r²SCAN": 1.55, "HSE06": 1.58}}, "0": {"r²SCAN at the core": "1 N at 1.03 Å, 1.0 μB", "r²SCAN in the perfect crystal": "3 Ga + 6 N at 2.01–2.40 Å, 1.0 μB, and metastable, as freeing carriers to a band gains 0.59 eV"}, "−1": {"r²SCAN at the core": "1 N at 1.06 Å, 0.0 μB", "r²SCAN in the perfect crystal": "3 Ga at 1.82–1.83 Å, 0.0 μB", "binding_eV": {"r²SCAN": 2.16, "HSE06": 2.27}}, "−3": {"r²SCAN at the core": "leaves electrons in a band", "r²SCAN in the perfect crystal": "not calculated"}}, "charge_levels": {"about": "Transitions between the charges that count, in eV above the perfect crystal's valence edge, so with no shallow, hydrogen-like ones. HSE06 has only the charges that r²SCAN makes stable in or near its gap, at the core or in the crystal. The core's are given only within the window in which the clean core stays neutral, as judged by the clean array's bands and by opening a bond to trap two carriers, with like trials of one. Here it's narrowed by a deeper trap, which separate runs found by relaxing a guest's charged form without the guest.", "r²SCAN": {"crystal's_gap": 2.37, "in_the_perfect_crystal": {"+1/−1": 2.23}, "window": [0.16, 2.15], "at_the_core": {"+1/0": 1.87, "0/−1": 1.98}, "binding_eV_with_the_Fermi_level_at_the_window's_ends": [1.55, 2.0]}, "HSE06": {"crystal's_gap": 3.21, "in_the_perfect_crystal": {"+1/−1": 2.84}, "window": [0.24, 2.98], "at_the_core": {"+1/0": 2.48, "0/−1": 2.51}, "binding_eV_with_the_Fermi_level_at_the_window's_ends": [1.58, 2.27]}}, "by_place": {"about": "r²SCAN's binding at each unlike place that it relaxed, with the charge +1 there and in the perfect crystal.", "columns": ["x from the core's middle (Å)", "y", "the clean site's volume (% over the crystal's)", "nearest atoms", "binding (eV)"], "rows": [[-0.6, -1.4, 1.4, "1 N at 1.02 Å", 1.55], [-1.7, 0.9, 0.8, "1 N at 1.02 Å", 1.41], [-1.8, 0.3, 0.9, "1 N at 1.02 Å", 1.19]]}, "structures_in_r²SCAN": {"about": "Of the main states. Atoms are given in Å from the guest, with z along the line, and at the core y normal to (0001). The crystal's nearest neighbours are 1.95 Å apart. An interstitial's clean site is the six nearest atoms of the clean cell. A Löwdin charge depends on its basis, and suits only a comparison of the two places.", "clean_core": {"period_ang": 3.18, "in_6.37_ang_of_line": {"rings_of_3_4_5_or_7_atoms": {}, "atoms_without_their_four_usual_neighbours": {}}, "shortest_and_longest_bonds_ang": {"Ga–N": [1.9, 2.14]}, "least_and_greatest_bond_angle_deg": [91, 130]}, "at_the_core": {"ang_from_the_core's_middle": 1.5, "clean_site's_Voronoi_volume_percent_over_the_crystal's": 1.4, "electron's_potential_energy_at_the_clean_site_over_the_far_atoms'_eV": -0.18, "nearest_atoms": "1 N at 1.02 Å", "host_atoms_that_moved_over_0.3_bonds": 1, "Lowdin_charge_e": 0.27, "moment_added_to_the_cell_muB": 0.0, "charge_correction_eV": 0.09, "atoms": ["H 0.00 0.00 0.00", "N 0.08 -0.27 0.98", "N 0.02 -0.17 -2.24", "Ga -1.44 0.73 -1.71", "Ga -0.13 -2.19 0.95", "Ga 1.77 0.52 1.57", "Ga 1.71 0.54 -1.67", "Ga -1.18 0.57 2.07", "N 2.66 -0.12 -0.09", "N -1.21 2.41 1.25", "N -1.13 -2.69 -0.69", "Ga -0.15 -2.07 -2.25", "N 1.57 2.46 -1.05", "Ga -0.22 3.09 -0.46", "N -3.06 -0.09 -1.32", "Ga 2.62 -2.07 -0.29", "N 1.70 -2.75 1.26"]}, "in_the_perfect_crystal": {"nearest_atoms": "1 N at 1.01 Å", "host_atoms_that_moved_over_0.3_bonds": 1, "Lowdin_charge_e": 0.24, "moment_added_to_the_cell_muB": 0.0, "charge_correction_eV": 0.09, "atoms": ["H 0.00 0.00 0.00", "N 0.00 1.01 0.00", "Ga 0.00 -1.91 0.00", "Ga 0.95 1.46 1.65", "Ga 0.95 1.46 -1.65", "Ga -1.91 1.46 0.00", "N 0.94 -1.90 1.62", "N 0.94 -1.90 -1.63", "N -1.88 -1.90 0.00", "N 2.75 0.75 1.59", "N 0.00 0.75 3.18", "N 2.75 0.75 -1.59", "N -2.76 0.75 1.59", "N -2.76 0.75 -1.59", "N 0.00 0.75 -3.18", "Ga -0.01 -1.20 3.19", "Ga 2.77 -1.20 1.59", "Ga 2.77 -1.20 -1.59", "Ga -2.76 -1.20 1.60", "Ga -0.01 -1.20 -3.19", "Ga -2.76 -1.20 -1.60"]}}, "run_times": ["r²SCAN relaxation of the host alone in the dipole's cell, with a search for lower electronic states, in our DFT code (576 atoms): 417 s on 32 vCPUs (AMD EPYC).", "a search of a defect's sites and shapes, with the learned potential PET-MAD, 2 runs (576 atoms): 403 to 684 s each on 16 vCPUs (AMD EPYC).", "r²SCAN relaxation of the defect in the dipole's cell, with a search for lower electronic states, in our DFT code, 12 runs (577 atoms): 29 to 92 s each on one H100.", "relaxations with a learned potential, and not DFT, 10 runs (577 atoms): 18 to 36 s each on one shared H100.", "r²SCAN relaxation of the host after the guest has left, in the dipole's cell, with a search for lower electronic states, in our DFT code, 3 runs (576 atoms): 32 to 41 s each on one H100.", "HSE06 single point of the defect in the dipole's cell, with a search for lower electronic states, in our DFT code, 3 runs (577 atoms): 63 to 65 s each on one H100.", "HSE06 single point of the host alone in the dipole's cell, with a search for lower electronic states, in our DFT code (576 atoms): 57 s on one H200.", "r²SCAN relaxation of carriers that the clean core traps, in the dipole's cell, with a search for lower electronic states, in our DFT code, 4 runs (576 atoms): 450 to 2,179 s each on 32 vCPUs (AMD EPYC, Intel Xeon).", "dielectric-dependent r²SCAN hybrid single point of the defect in the dipole's cell, with a search for lower electronic states, in our DFT code (577 atoms): 77 s on one H100.", "dielectric-dependent r²SCAN hybrid single point of the host alone in the dipole's cell, with a search for lower electronic states, in our DFT code (576 atoms): 71 s on one H200.", "r²SCAN relaxation of the host alone in the perfect supercell, with a search for lower electronic states, in our DFT code (576 atoms): 513 s on 32 vCPUs (AMD EPYC).", "r²SCAN relaxation of the defect in the perfect supercell, with a search for lower electronic states, in our DFT code, 10 runs (577 atoms): 29 to 50 s each on one H100.", "r²SCAN relaxation of the defect in the perfect supercell, with a search for lower electronic states, in our DFT code (577 atoms): 613 s on 32 vCPUs (Intel Xeon).", "HSE06 single point of the defect in the perfect supercell, with a search for lower electronic states, in our DFT code, 2 runs (577 atoms): 62 to 63 s each on one H100.", "HSE06 single point of the host alone in the perfect supercell, with a search for lower electronic states, in our DFT code (576 atoms): 57 s on one H200.", "dielectric-dependent r²SCAN hybrid single point of the defect in the perfect supercell, with a search for lower electronic states, in our DFT code (577 atoms): 78 s on one H100.", "dielectric-dependent r²SCAN hybrid single point of the host alone in the perfect supercell, with a search for lower electronic states, in our DFT code (576 atoms): 70 s on one H200."]}